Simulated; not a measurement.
{"material": "amorphous Al₅₀La₅₀ oxide", "family": "amorphous high-κ oxides", "design": {"base": "Al", "second": "La", "second_percent": 50, "third": null, "third_percent": 0, "fourth": null, "fourth_percent": 0, "nitrogen": 0}, "nominal_atomic_percent": {"Al": 20.0, "La": 20.0, "O": 60.0}, "method": "The learned potential PET-MAD-S 1.6 cooled 6 melts of about 100 atoms (starting temperature 3600 to 3900 K) at 80 to 85 K/ps, with its pressure corrected to DFT's, to 45% of their starting temperature, and then to 300 K in a few ps. r²SCAN+rVV10 then relaxed each glass's atoms and volume at 0 K. Springs kept the hot anions from pairing. So fast a quench leaves more disorder than a real glass has, and the composition may really crystallise or unmix. VASP then calculated the cells in r²SCAN+rVV10 at one k-point, without spin. A cell counts as relaxed if no force is over 0.15 eV/Å. A learned potential proposes how the ions follow a strain or a field, and directions in which it slides are pinned. That can leave one cell's modulus a fifth too high. The moduli are Voigt's averages, an upper bound. Neighbours are counted within 1.32 times the cation's usual distance to its three nearest anions, and their means are over the cations. The mean bond length averages each kind of bond's median. The formation energy is from the elements' crystals and molecules, whose runs had their own cutoff and k-meshes, with no correction. The electrons' responses are plain r²SCAN's. The spectrum is of independent electrons on a finer mesh, with the empty bands raised by HSE06's shift. Tauc's line is fitted where α is 30,000 to 200,000 per cm, and no gap is given where it ends well below the cells' lowest transitions. The index is at 633 nm, from ε∞ in a finite field, with that spectrum's dispersion.", "check_against_measurements": {"summary": "Against measurements on dense films and bulk glasses of oxides and oxynitrides, this method's mean error, and its root-mean-square error in a change, were: density 1% low and 5% (45 cases); Young's modulus 18% low and 21% (29 cases); index 1% high and 3% (34 cases); dielectric constant κ 3% low and 37% (76 cases); Tauc gap 13% low and 23% (31 cases, and 1 with no value). Over amorphous materials of all sorts, they were 1% high and 2% for 50 bond lengths, and 1% high and 13% for 53 coordination numbers. No formation energy or thermal conductivity was compared.", "properties": {"density": {"bar": "met", "least_change_taken_as_resolved": "12%"}, "Young's modulus": {"bar": "missed, with an error in a change of 21% (23% among films), against a bar of 11% and 64% for predicting no change", "least_change_taken_as_resolved": "26%"}, "refractive index": {"bar": "missed, with an error in a change of 4.1% among films, against a bar of 3.5% and 19% for predicting no change", "least_change_taken_as_resolved": "7%"}, "dielectric constant κ": {"bar": "missed, with an error in a change of 37% (45% among films), against a bar of 15% and 90% for predicting no change", "least_change_taken_as_resolved": "57%"}, "Tauc gap": {"bar": "missed, with an error in a change of 23%, against a bar of 9% and 39% for predicting no change", "least_change_taken_as_resolved": "26%"}, "mean bond length": {"bar": "missed, with an error in a change of 2.7% among films, against a bar of 2% and 22% for predicting no change", "least_change_taken_as_resolved": "4%"}, "mean coordination number": {"bar": "missed, with an error in a change of 13% (15% among films), against a bar of 10% and 69% for predicting no change", "least_change_taken_as_resolved": "17%"}}}, "known_limit": "In the comparison with measurements, five of nine films with much La or Zr had a calculated κ of 1.6 to 1.8 times the measured one, though two of LaLuO₃ had a third too little. So a rise in κ that comes from adding either may not be real.", "density_g_per_cm3": {"mean": 5.029, "standard_error": 0.04, "cells": 6}, "youngs_modulus_gpa": {"mean": 100.576, "standard_error": 1.333, "cells": 6}, "refractive_index": {"mean": 1.903, "standard_error": 0.011, "cells": 4}, "static_dielectric_constant": {"mean": 17.305, "standard_error": 0.889, "cells": 4}, "tauc_gap_ev": {"mean": 5.557, "standard_error": 0.066, "cells": 4}, "mean_coordination": {"mean": 5.625, "standard_error": 0.049, "cells": 6}, "mean_bond_length_angstrom": {"mean": 2.226, "standard_error": 0.006, "cells": 6}, "formation_energy_ev_per_atom": {"mean": -3.502, "standard_error": 0.006, "cells": 6}, "reuss_lower_bound_on_youngs_modulus_gpa": 95.793, "neighbours": {"Al": {"O": {"number": 4.25, "median_distance_angstrom": 1.775}}, "La": {"O": {"number": 7.0, "median_distance_angstrom": 2.5}}, "O": {"Al": {"number": 1.417, "median_distance_angstrom": 1.775}, "La": {"number": 2.333, "median_distance_angstrom": 2.5}}}, "spectrum": {"note": "Near and below the gap it includes the defect states that so fast a quench leaves.", "photon_energy_ev": [4.6, 5.1, 5.6, 6.1, 6.6, 7.1, 7.6, 8.1, 8.6], "epsilon_2": [0.0, 0.004, 0.055, 0.317, 1.017, 2.258, 3.099, 3.364, 3.613]}, "notes_on_the_results": {"remarks": ["HSE06's highest filled and lowest empty levels at Γ, which may be a defect's, lie 5.17, 5.38, 4.71, 5.33 eV apart in the cells. It puts the six levels on each side of the gap 1.20 eV further apart, on average, than r²SCAN does.", "Tauc's line is fitted to the cells' mean r²SCAN spectrum of independent electrons, raised by that much, where α is 30,000 to 200,000 cm⁻¹. α first reaches 10,000 cm⁻¹ at 5.75 eV and 100,000 cm⁻¹ at 6.45 eV.", "The cells' own indices are 1.887, 1.898, 1.934, 1.891, and those cells' mean density is 5.043 g/cm³."]}, "run_times": ["melt and quench on the learned potential PET-MAD-S 1.6 (with VASP's single points, to correct its pressure), 6 runs (100 atoms): 3,581 to 4,133 s each on 4 vCPUs (Intel Xeon).", "r²SCAN+rVV10 relaxation in VASP, 6 runs (100 atoms): 363 to 1,317 s each on 16 vCPUs (AMD EPYC, Intel Xeon).", "r²SCAN response to a field in VASP, 4 runs (100 atoms): 1,412 to 2,972 s each on 16 vCPUs (AMD EPYC, Intel Xeon).", "r²SCAN+rVV10 force constants in VASP, 4 runs (100 atoms): 551 to 1,227 s each on 16 vCPUs (AMD EPYC, Intel Xeon).", "r²SCAN+rVV10 elastic constants in VASP, 6 runs (100 atoms): 739 to 1,664 s each on 16 vCPUs (AMD EPYC).", "HSE06 levels in VASP, 4 runs (100 atoms): 163 to 341 s each on 16 vCPUs (AMD EPYC, Intel Xeon).", "r²SCAN optical spectrum in VASP, 4 runs (100 atoms): 434 to 813 s each on 16 vCPUs (AMD EPYC, Intel Xeon)."]}